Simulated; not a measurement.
{"formula": "TlCeVCl6", "space_group": "P-31c", "property": "magnetic ground state among collinear orders", "method": {"name": "r²SCAN+U+rVV10 (U = 1 eV on V)", "program": "dft", "known_error": "On oxides and halides with a U in our tests, it told rightly whether a magnet has a net moment or is an antiferromagnet in 158 of 184, missed measured ordered moments by 0.3 μB on average, and gave an order to 10 of 11 that really have none."}, "notes": ["The moments are spins alone, and a site's is that within a sphere whose radius is about 0.4 of its atom's shortest bond.", "r²SCAN leaves the 4f electron of trivalent Ce at the Fermi level, which can make an insulator a metal. A partly filled 4f shell has several states in r²SCAN, and a calculation can end in one that is up to 0.1 eV per atom above the lowest.", "The ground state leaves out spin–orbit coupling, which may narrow its gap.", "Beside the open 4f shell of trivalent Ce, Eu or Yb, the gap in r²SCAN+U+rVV10 usually opens at the 4f levels, and was 4 to 8 times too narrow in our tests on five oxides.", "The moment on Ce is the spin alone, without the orbital moment, which opposes the spin and is usually larger."], "caution": "Some of these results are doubtful; see the notes after them.", "values": {"magnetic_order": "antiferromagnetic", "net_moment_μB_per_formula_unit": 0.0, "site_moments_μB": {"Ce": [1.01, -1.01], "V": [2.49, -2.49]}}, "structure": {"cell": {"a": 6.85, "c": 13.407}, "sites": [["Tl", "2b", 0, 0, 0], ["Ce", "2c", "1/3", "2/3", 0.25], ["V", "2d", "2/3", "1/3", 0.25], ["Cl", "12i", 0.0292, 0.3826, 0.6393]], "relaxed_in": "r²SCAN+U+rVV10 (U = 1 eV on V)", "starting_structure": "a calculated one from the Alexandria database"}, "ground_state": {"method": "r²SCAN+U+rVV10", "program": "dft", "energy_above_hull_meV_per_atom": 75}, "notes_on_the_results": {"notes": ["By their coarse meshes of k-points, the list's energies can be several meV off.", "V spins are parallel out to 6.85 Å, and opposed in half of the V–V pairs at 7.78 Å and in half at 10.37 Å. Ce spins are parallel out to 6.85 Å, and opposed in half of the Ce–Ce pairs at 7.78 Å and in half at 10.37 Å. The spins form (001) layers 6.7 Å apart, two up and two down.", "This is the lowest state found from 14 collinear starts. The list's distances and energies, per Ce or V atom, are from rougher runs with fewer k-points, on the structure relaxed from parallel spins. With the two compared states relaxed and with the full k-points, this state lies 117 meV per Ce or V atom below parallel spins. The list leaves out further states, from −110 up.", "Its bands and formation energy have no values with spin–orbit coupling, since the further runs for that didn't find the crystal's gap again, even without the coupling.", "The sizes of their spin moments in μB with the coupling, and in brackets without it, are: Ce 1.00 (1.00), V 2.48 (2.49)."]}}